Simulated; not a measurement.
{"material": "amorphous SiO₂/largely crystalline HfO₂ with an oxide layer of 75% Ba and 25% Eu", "family": "dipole layers between amorphous silica and largely crystalline hafnia", "design": {"dopant": "Eu", "codopant": "Ba", "share": 75}, "added_cations_1e14_per_cm2": {"Ba": 5.44, "Eu": 1.81}, "method": "Learned potentials made this structure. NEP89 quenched the two films, and PET-MAD relaxed them, and then, with every mass set to 25 u, melted the middle of the stack at 5000 K, held it at 3200 K for 4.5 ps, cooled it to 1400 K in 9 ps and then to 100 K, and relaxed it. r²SCAN in VASP at 420 eV (PAW, Γ point, dipole correction) then relaxed it for up to 12 steps, towards 0.12 eV/Å. Atoms tagged 0 stayed where the potentials put them, and those tagged 2 moved as one body. A threshold shift is the vacuum step of a blank, which is the same stack with a layer of HfO₂, less this stack's. The learned potential is poor for open 4f shells, so it melted Y in place of Eu, and only the DFT relaxation tells the two apart. There Eu is trivalent, with its 4f electrons held in the core, so their levels are left out of the gap. Our DFT code has no PAW file of Eu, Gd or Yb with 4f in the core, so VASP calculated these cells. The undoped ones are our DFT code's.", "check_against_measurements": "This method missed its check: for six elements, differences between mean shifts were 0.32 V off, where 0.25 was allowed and predicting no change gives 0.44. That supports a large change's direction, and not its size. The other quantities are unchecked. No measured shift was compared for Ba. No measured shift was compared for Eu.", "limits": "There is no silicon channel, gate metal or fixed charge, and the layer was put at the interface by hand. The potentials have no explicit long-range electrostatics. PET-MAD's energies favour large dipoles more than r²SCAN's do, so it probably exaggerates differences between layers. The slab's free faces can set its gap. The melt's height is fixed by an assumed volume for each oxide, which the added thickness mostly repeats.", "note": "This is one small glass. Its step scatters from glass to glass by 0.6 to 1.2 V, depending on the layer, so only the mean of many is a prediction. A state's shares are of its weight inside VASP's PAW spheres, and another division would give other shares.", "zero_of_the_shifts": "The blank only adds HfO₂ to HfO₂, which should shift nothing, yet its vacuum step lies 0.26 ± 0.05 V from that of the stack with no layer, for an unknown cause. So the zero of these shifts is unsure by about that much, and those from the blank were mostly more negative than the measured ones.", "threshold_shift_of_all_cells_V": {"mean": -1.198, "standard_error": 0.086, "cells": 127, "mean_from_the_stack_with_no_layer": -0.934}, "r2SCAN": {"vacuum_step_hafnia_less_silica_eV": -0.868, "slab_gap_eV": 3.84, "highest_filled_state_shares": {"O": 0.86, "Si": 0.0, "Hf": 0.04, "Ba": 0.02, "Eu": 0.07}, "lowest_empty_state_shares": {"O": 0.27, "Si": 0.04, "Hf": 0.07, "Ba": 0.22, "Eu": 0.41}, "threshold_shift_V": -0.772, "largest_force_left_eV_per_angstrom": 0.892, "dopants": {"Ba": {"effective_coordination_number": 5.17, "oxygen_bond_angstrom": 2.681, "share_of_its_oxygens_on_Si": 0.56, "share_of_its_oxygens_on_Hf": 0.48}, "Eu": {"effective_coordination_number": 5.28, "oxygen_bond_angstrom": 2.298, "share_of_its_oxygens_on_Si": 0.55, "share_of_its_oxygens_on_Hf": 0.36}}, "Si_O_Si_bridges": 42, "oxygens_on_one_Si": 12, "O_O_bonds": 0}, "HSE06_on_that_structure": {"slab_gap_eV": 4.778}, "structure_from_the_learned_potentials": {"cell_angstrom": [10.5, 10.5, 30.0], "elements": "O O Si O Si O Si O O O O Si O Si O O Si O O O O O O Si O O O O Si O O O Si Si Si O O Si O O Si O Si O O Si Si O O Si O Si Si O Si Si O O O O O O O O O O O Si O O Si Si O O Hf Hf O O O Hf Hf O O O O Hf Hf O Hf O Hf Hf O O O O O O O Hf Hf O O O O O O O O O Hf Hf O O O Hf Hf O O Hf O Hf O O O O Hf O Hf Hf O Hf Hf O O O O O Hf O Hf O O O O Ba O Ba Ba O O Ba O O O Eu O Eu Ba Ba O", "tags": "00001100111011010101000000110000100001011011001110101111010001100100101011122122111212212221211121221111211112211212122221222111222112221212122111111111111111111", "positions_angstrom": [[2.664, 7.051, 7.699], [5.564, 3.476, 8.171], [6.219, 0.589, 7.2], [2.446, 10.055, 9.11], [4.147, 4.146, 12.112], [6.695, 9.803, 10.067], [6.163, 3.412, 6.67], [1.375, 8.033, 5.666], [8.226, 9.021, 11.91], [7.162, 7.041, 10.433], [10.495, 7.925, 12.19], [8.824, 4.387, 7.488], [4.539, 5.74, 12.201], [8.723, 3.164, 15.766], [7.292, 1.156, 8.313], [0.866, 5.536, 11.362], [5.41, 6.345, 6.177], [4.084, 7.123, 10.056], [6.736, 7.254, 5.867], [0.094, 9.766, 10.453], [0.376, 8.959, 7.918], [8.032, 5.595, 8.168], [9.531, 3.603, 8.728], [0.558, 3.048, 8.75], [3.46, 4.846, 8.749], [6.916, 9.828, 6.466], [4.924, 3.341, 13.236], [6.649, 1.611, 11.201], [0.179, 8.973, 6.319], [4.008, 6.889, 5.482], [3.392, 2.081, 8.771], [5.607, 4.732, 5.853], [1.088, 3.96, 11.598], [7.649, 8.38, 6.658], [3.836, 6.4, 8.626], [9.908, 4.815, 6.348], [5.872, 1.86, 6.204], [9.833, 9.425, 11.87], [5.21, 6.528, 7.775], [1.497, 7.721, 10.0], [9.69, 6.004, 16.775], [7.77, 8.082, 8.268], [4.242, 7.304, 11.682], [9.632, 6.791, 9.87], [9.162, 8.438, 6.02], [3.307, 0.58, 8.148], [8.178, 6.832, 9.184], [10.464, 3.262, 12.484], [8.439, 6.852, 16.281], [0.934, 4.253, 6.242], [2.53, 3.828, 12.358], [4.21, 3.451, 9.034], [7.399, 0.828, 9.947], [9.743, 4.514, 16.021], [1.106, 9.159, 9.342], [6.934, 8.538, 11.051], [0.987, 2.714, 5.62], [4.475, 3.483, 10.647], [1.383, 4.032, 7.771], [1.86, 5.415, 5.609], [4.829, 0.07, 7.896], [1.195, 3.118, 10.212], [8.906, 1.091, 10.403], [2.594, 0.757, 6.693], [7.766, 3.491, 6.688], [9.678, 1.883, 15.954], [0.278, 0.039, 5.813], [2.464, 6.873, 6.079], [3.145, 8.031, 12.552], [0.528, 1.597, 8.002], [0.377, 6.985, 10.903], [1.073, 1.298, 6.472], [4.922, 6.846, 20.879], [6.398, 0.121, 17.179], [6.204, 3.365, 18.385], [2.497, 8.63, 24.097], [1.026, 8.634, 22.703], [2.124, 0.889, 17.855], [8.997, 8.642, 22.496], [2.499, 1.629, 24.096], [8.799, 8.618, 20.347], [10.211, 10.297, 20.893], [7.208, 4.956, 19.252], [1.351, 10.382, 24.517], [8.084, 3.152, 14.265], [2.498, 5.127, 24.094], [10.415, 3.38, 22.981], [2.147, 5.323, 18.634], [7.752, 5.132, 24.081], [3.796, 6.879, 24.467], [5.161, 6.881, 22.991], [3.632, 1.72, 20.437], [3.795, 10.38, 24.472], [3.514, 0.572, 15.081], [9.898, 1.046, 18.739], [2.391, 3.258, 20.229], [8.998, 1.631, 22.499], [7.175, 1.942, 19.391], [1.03, 5.129, 22.698], [5.159, 10.381, 22.994], [3.447, 5.037, 20.322], [4.185, 6.349, 15.539], [4.896, 10.4, 20.852], [10.224, 6.847, 20.75], [3.743, 8.635, 22.511], [2.168, 8.601, 18.706], [2.43, 3.074, 16.267], [9.742, 5.659, 18.474], [4.897, 3.408, 20.823], [6.273, 8.632, 22.698], [5.162, 3.38, 22.99], [6.175, 6.867, 19.341], [9.656, 3.398, 20.653], [6.275, 1.629, 22.704], [7.651, 6.924, 20.746], [10.416, 6.881, 22.98], [3.505, 8.652, 20.372], [9.048, 6.884, 24.449], [6.605, 10.379, 24.516], [7.75, 8.632, 24.082], [9.001, 5.133, 22.496], [3.707, 1.601, 16.752], [1.351, 3.381, 24.518], [9.046, 10.384, 24.459], [3.747, 1.628, 22.51], [4.684, 1.575, 18.703], [0.973, 10.275, 19.105], [2.414, 6.879, 20.568], [7.753, 1.63, 24.087], [10.413, 10.384, 22.984], [3.795, 3.376, 24.466], [6.146, 10.32, 19.065], [8.843, 1.448, 20.368], [6.275, 5.132, 22.696], [6.606, 3.384, 24.512], [1.354, 6.878, 24.512], [10.131, 8.678, 18.778], [9.046, 3.382, 24.452], [0.995, 6.961, 18.99], [3.747, 5.127, 22.51], [8.862, 5.27, 20.349], [1.029, 1.632, 22.702], [6.607, 6.883, 24.51], [7.657, 10.274, 20.53], [7.39, 8.488, 18.784], [0.577, 3.181, 18.107], [0.675, 6.736, 16.753], [4.657, 0.845, 12.498], [8.528, 9.572, 16.562], [4.796, 5.252, 18.706], [7.584, 3.43, 16.913], [1.19, 1.877, 14.393], [5.606, 8.273, 11.963], [4.949, 3.312, 16.766], [9.97, 0.124, 12.947], [3.442, 4.955, 16.876], [4.909, 8.564, 18.943], [8.702, 1.978, 12.342], [6.3, 5.167, 14.636], [2.69, 8.205, 15.043], [2.401, 10.485, 20.503]]}, "structure_after_r2SCAN": {"cell_angstrom": [10.5, 10.5, 30.0], "elements": "O O Si O Si O Si O O O O Si O Si O O Si O O O O O O Si O O O O Si O O O Si Si Si O O Si O O Si O Si O O Si Si O O Si O Si Si O Si Si O O O O O O O O O O O Si O O Si Si O O Hf Hf O O O Hf Hf O O O O Hf Hf O Hf O Hf Hf O O O O O O O Hf Hf O O O O O O O O O Hf Hf O O O Hf Hf O O Hf O Hf O O O O Hf O Hf Hf O Hf Hf O O O O O Hf O Hf O O O O Ba O Ba Ba O O Ba O O O Eu O Eu Ba Ba O", "tags": "00001100111011010101000000110000100001011011001110101111010001100100101011122122111212212221211121221111211112211212122221222111222112221212122111111111111111111", "positions_angstrom": [[2.664, 7.051, 7.699], [5.564, 3.476, 8.171], [6.219, 0.589, 7.2], [2.446, 10.055, 9.11], [4.044, 4.12, 12.107], [6.474, 9.777, 10.104], [6.163, 3.412, 6.67], [1.375, 8.033, 5.666], [8.123, 8.836, 11.821], [7.025, 6.964, 10.35], [10.376, 7.808, 12.123], [8.824, 4.387, 7.488], [4.334, 5.727, 12.037], [8.674, 3.146, 15.157], [7.292, 1.156, 8.313], [0.757, 5.442, 11.337], [5.41, 6.345, 6.177], [4.076, 7.228, 9.98], [6.736, 7.254, 5.867], [0.22, 9.703, 10.491], [0.376, 8.959, 7.918], [8.032, 5.595, 8.168], [9.531, 3.603, 8.728], [0.558, 3.048, 8.75], [3.46, 4.846, 8.749], [6.916, 9.828, 6.466], [4.815, 3.444, 13.301], [6.636, 1.699, 11.043], [0.179, 8.973, 6.319], [4.008, 6.889, 5.482], [3.392, 2.081, 8.771], [5.607, 4.732, 5.853], [1.018, 3.882, 11.586], [7.649, 8.38, 6.658], [3.836, 6.4, 8.626], [9.908, 4.815, 6.348], [5.872, 1.86, 6.204], [9.726, 9.309, 11.755], [5.21, 6.528, 7.775], [1.465, 7.606, 9.939], [9.928, 5.766, 16.04], [7.77, 8.082, 8.268], [4.1, 7.305, 11.62], [9.574, 6.762, 9.844], [9.162, 8.438, 6.02], [3.307, 0.58, 8.148], [8.132, 6.817, 9.174], [10.4, 3.078, 12.372], [8.755, 6.658, 15.431], [0.934, 4.253, 6.242], [2.444, 3.764, 12.359], [4.21, 3.451, 9.034], [7.337, 0.739, 9.931], [9.917, 4.261, 15.364], [1.147, 9.088, 9.332], [6.786, 8.455, 11.0], [0.987, 2.714, 5.62], [4.419, 3.439, 10.652], [1.383, 4.032, 7.771], [1.86, 5.415, 5.609], [4.829, 0.07, 7.896], [1.219, 3.068, 10.19], [8.823, 0.658, 10.496], [2.594, 0.757, 6.693], [7.766, 3.491, 6.688], [9.413, 1.74, 14.834], [0.278, 0.039, 5.813], [2.464, 6.873, 6.079], [2.986, 8.065, 12.41], [0.528, 1.597, 8.002], [0.334, 6.903, 10.864], [1.073, 1.298, 6.472], [5.137, 6.416, 20.086], [6.596, -0.337, 16.398], [6.369, 2.968, 17.837], [2.73, 8.172, 23.271], [1.26, 8.175, 21.878], [2.167, 0.3, 16.83], [9.231, 8.183, 21.67], [2.732, 1.17, 23.27], [9.026, 8.176, 19.534], [10.425, 9.889, 20.069], [7.39, 4.541, 18.642], [1.585, 9.923, 23.692], [7.816, 3.54, 13.822], [2.731, 4.668, 23.268], [10.648, 2.921, 22.155], [2.4, 4.909, 17.789], [7.985, 4.673, 23.255], [4.029, 6.42, 23.641], [5.394, 6.422, 22.165], [3.836, 1.254, 19.669], [4.028, 9.921, 23.646], [3.78, 0.247, 14.402], [10.06, 0.616, 17.886], [2.636, 2.808, 19.374], [9.231, 1.172, 21.673], [7.297, 1.44, 18.697], [1.263, 4.67, 21.872], [5.392, 9.922, 22.168], [3.666, 4.617, 19.48], [4.703, 6.347, 15.089], [5.108, 9.924, 20.076], [10.466, 6.408, 19.971], [3.977, 8.176, 21.685], [2.395, 8.174, 17.931], [2.622, 2.684, 15.623], [9.912, 5.369, 17.709], [5.151, 2.945, 19.932], [6.506, 8.173, 21.872], [5.395, 2.921, 22.165], [6.414, 6.446, 18.583], [9.862, 2.951, 19.818], [6.509, 1.17, 21.878], [7.896, 6.523, 19.968], [10.65, 6.422, 22.154], [3.726, 8.227, 19.577], [9.282, 6.425, 23.623], [6.838, 9.92, 23.69], [7.984, 8.173, 23.257], [9.234, 4.674, 21.67], [3.901, 1.227, 16.073], [1.584, 2.922, 23.692], [9.28, 9.925, 23.633], [3.981, 1.169, 21.684], [4.77, 0.899, 17.946], [1.154, 9.84, 18.272], [2.65, 6.435, 19.756], [7.986, 1.171, 23.261], [10.646, 9.925, 22.158], [4.029, 2.918, 23.641], [6.36, 9.859, 18.277], [9.037, 1.001, 19.555], [6.509, 4.673, 21.871], [6.839, 2.926, 23.686], [1.587, 6.419, 23.686], [10.367, 8.253, 17.989], [9.279, 2.924, 23.626], [1.238, 6.535, 18.218], [3.98, 4.668, 21.685], [9.085, 4.856, 19.585], [1.262, 1.173, 21.876], [6.84, 6.424, 23.685], [7.89, 9.812, 19.719], [7.618, 8.039, 17.987], [0.754, 2.84, 17.375], [0.924, 6.437, 16.044], [4.634, 0.808, 12.166], [8.819, 9.376, 15.766], [5.041, 4.878, 17.956], [7.862, 3.132, 16.551], [1.307, 1.444, 13.908], [5.537, 8.135, 11.999], [5.19, 2.806, 16.214], [9.887, -0.182, 12.992], [3.856, 4.57, 15.98], [5.115, 8.122, 18.169], [8.628, 1.763, 12.492], [6.735, 5.898, 13.667], [3.032, 8.157, 15.004], [2.609, 10.086, 19.631]]}, "run_times": ["melt and quench of 2 cells with the learned potential PET-MAD, 64 runs (161 atoms): 1,944 to 5,264 s each on 4 vCPUs (AMD EPYC, Intel Xeon).", "r²SCAN relaxation in VASP, 128 runs (161 atoms): 1,142 to 6,429 s each on 16 vCPUs (AMD EPYC, Intel Xeon).", "HSE06 single point in VASP, 4 runs (161 atoms): 1,401 to 2,580 s each on 16 vCPUs (AMD EPYC)."]}